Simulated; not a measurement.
{"formula": "VNi12Sb3", "space_group": "P4/mmm", "property": "electric field gradients and quadrupole couplings", "method": {"name": "r²SCAN", "program": "our DFT code", "known_error": "In our tests on 74 crystals, none a known magnet or with a U, 83 quadrupole couplings lay typically 10% from the measured ones, but small ones can be far off, and in four salts with nearly degenerate d orbitals Fe's Mössbauer splittings were mostly 1.6 to 3 times too large."}, "notes": ["The gradients are for atoms at rest. Vzz is the tensor's principal value of largest size. A coupling is the size of eQVzz/h, for the isotope's tabulated quadrupole moment Q (Stone, IAEA, INDC(NDS)-0833, 2021). A site's number counts its element's sites in the structure's order.", "Spin–orbit coupling is left out, which can move the gradients at and beside Sb. In our tests it moved some heavy elements' by next to nothing, and Bi's in Bi₂Se₃ by over half.", "The gradients are those of the magnetic state, whose order, uneven filling of the orbitals or slight distortion can give a site a gradient or an asymmetry that the structure's symmetry forbids. Where it makes a site's atoms differ, the largest is given. An NQR line leaves out the hyperfine field of that order, which would split it."], "caution": "Some of these results are doubtful; see the notes after them.", "values": {"sites": {"V": {"Vzz_1e21_V_per_m2": 1.08, "asymmetry": 0.0, "isotope": "51V", "quadrupole_coupling_size_MHz": 1.36, "highest_NQR_line_MHz": 0.292}, "Ni1": {"Vzz_1e21_V_per_m2": -4.56, "asymmetry": 0.0, "isotope": "61Ni", "quadrupole_coupling_size_MHz": 17.9, "highest_NQR_line_MHz": 8.94}, "Ni2": {"Vzz_1e21_V_per_m2": -5.83, "asymmetry": 0.0, "isotope": "61Ni", "quadrupole_coupling_size_MHz": 22.8, "highest_NQR_line_MHz": 11.4}, "Ni3": {"Vzz_1e21_V_per_m2": -5.28, "asymmetry": 0.0, "isotope": "61Ni", "quadrupole_coupling_size_MHz": 20.7, "highest_NQR_line_MHz": 10.3}, "Ni4": {"Vzz_1e21_V_per_m2": -4.28, "asymmetry": 0.54, "isotope": "61Ni", "quadrupole_coupling_size_MHz": 16.8, "highest_NQR_line_MHz": 8.78}, "Ni5": {"Vzz_1e21_V_per_m2": -5.45, "asymmetry": 0.05, "isotope": "61Ni", "quadrupole_coupling_size_MHz": 21.3, "highest_NQR_line_MHz": 10.7}, "Sb1": {"Vzz_1e21_V_per_m2": 1.29, "asymmetry": 0.0, "Vzz_axis": "along c", "isotope": "121Sb", "quadrupole_coupling_size_MHz": 17.0, "highest_NQR_line_MHz": 5.09}, "Sb2": {"Vzz_1e21_V_per_m2": 2.0, "asymmetry": 0.0, "Vzz_axis": "along c", "isotope": "121Sb", "quadrupole_coupling_size_MHz": 26.3, "highest_NQR_line_MHz": 7.89}}}, "structure": {"cell": {"a": 3.658, "c": 14.554}, "sites": [["V", "1a", 0, 0, 0], ["Ni", "1c", 0.5, 0.5, 0], ["Ni", "1d", 0.5, 0.5, 0.5], ["Ni", "2h", 0.5, 0.5, 0.2432], ["Ni", "4i", 0, 0.5, 0.1127], ["Ni", "4i", 0, 0.5, 0.3718], ["Sb", "1b", 0, 0, 0.5], ["Sb", "2g", 0, 0, 0.2439]], "relaxed_in": "r²SCAN", "starting_structure": "a calculated one from the Alexandria database"}, "ground_state": {"method": "r²SCAN", "program": "our DFT code", "energy_above_hull_meV_per_atom": 42, "magnetic_order": "ferromagnetic", "kind_of_order_is_decided_in_this_method": false}, "notes_on_the_results": {"notes": ["By Löwdin's projections, Sb1's p orbital along the axis of Vzz holds 1.21 electrons, and the two across it 1.21 each on average; Sb2's p orbital along the axis of Vzz holds 1.23 electrons, and the two across it 1.23 each on average. These counts move charge from anions to cations, so they compare only between sites with like neighbours, and to about 0.03 electron. In our tests an imbalance of under 0.2 electron followed the gradient poorly.", "The gradient at Ni1, Ni2, Ni3, Ni4 and Ni5 is less sure than the known error says. In our repeats of gradients over 0.3 × 10²¹ V/m² that passed our other checks, our DFT code's and VASP's sizes differed by over a quarter at 17 of 48 sites of Ni and 12 of 44 of Ir, against 4% of all others.", "At V, Ni1, Ni2, Ni3, Ni4 and Ni5, a coarser mesh of k-points may change the gradient by up to a quarter, or by 0.04 × 10²¹ V/m² where it is small.", "The remaining notes are on the crystal's structure and ground state.", "The magnetic order is undecided, since the lowest states are too close to rank with confidence. DFT often gives a metal weak moments that the real one lacks, so this one's may not be real."]}, "run_times": {"this_property": ["Our DFT code, r²SCAN single point with electric field gradients, 2 runs (16 atoms, spin-polarised): 78 s (484 k-points) and 2.4 min (972 k-points) on 16 vCPUs (AMD EPYC).", "Our DFT code, r²SCAN single point (16 atoms, 1,176 k-points, spin-polarised): 2.8 min on 16 vCPUs (AMD EPYC).", "Together these used 1.7 vCPU-hours."]}}